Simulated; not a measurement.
{"formula": "In4SbAs3", "space_group": "P-43m", "property": "core-level shift in X-ray photoemission", "of": {"line": "In 3d", "reference": "indium, in space group 139"}, "method": {"name": "r²SCAN without spin–orbit coupling, with a core electron taken out of one atom in a supercell of 32 atoms, and the valence electrons relaxed (ΔSCF). Our own script subtracts the reference crystal's result", "program": "VASP 6.6.1", "known_error": "In our tests on 43 lines of metals it missed the measured shifts by 0.3 eV on average, and Pd's and Pt's in intermetallics were about 0.6 too high."}, "notes": ["A positive shift is a higher binding energy than the reference's. The initial-state part is from the level's depth in the ground state, and the screening part is positive where the hole is screened less well than in the reference. Satellites, vibrations and surfaces are left out.", "The level's depth is from the crystal's own cell, and the screening part from two runs of the supercell with the same settings, with the hole and without. There the hole's atom is a species of its own, and the others may have softer PAW files.", "The reference was calculated at its measured structure."], "caution": "Some of these results are doubtful; see the notes after them.", "structure": {"cell": {"a": 6.195}, "sites": [["In", "4e", 0.2582, 0.2582, 0.2582], ["Sb", "1a", 0, 0, 0], ["As", "3c", 0, 0.5, 0.5]], "relaxed_in": "r²SCAN+rVV10", "starting_structure": "an ordered model of a disordered alloy, made by putting other elements into a structure from the Materials Project or the Crystallography Open Database and relaxing it with the learned potential PET-OMat"}, "values": {"binding_energy_from_the_fermi_level_eV": 443.92, "binding_energy_shift_eV": 0.02, "initial_state_part_eV": -0.28, "screening_part_eV": 0.3, "counted_from": "the Fermi level", "reference_counted_from": "the Fermi level"}, "ground_state": {"method": "r²SCAN+rVV10", "program": "our DFT code", "energy_above_hull_meV_per_atom": 18, "magnetic_order": "none"}, "notes_on_the_results": {"notes": ["The crystal has too few states at the Fermi level to take the hole's electron, so the supercell is left charged, with no correction for that. The energies may be too low by 0.1 to 0.3 eV.", "The remaining notes are on the crystal's structure and ground state.", "The ground state's bands, in r²SCAN+rVV10, touch or overlap only slightly, and that functional can close a real gap."]}, "run_times": {"this_property": ["VASP, r²SCAN ground state with its core levels, 2 runs: 42 s (1 atom, 20×20×20 k-mesh) and 63 s (8 atoms, 500 k-points) on 16 vCPUs.", "VASP, r²SCAN ΔSCF core-level binding energy from a ground state and a core-hole run, 3 runs: from 2.6 min (32 atoms, 3×3×3 k-mesh) to 4.8 min (27 atoms, 75 k-points) on 16 vCPUs (AMD EPYC), summing to 11 min.", "Together these used 3.4 vCPU-hours.", "Its runs, timed or not, include those on its reference."]}}